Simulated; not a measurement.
{"formula": "Na6FeCl8", "space_group": "Fm-3m", "property": "effective masses", "method": {"name": "r²SCAN+U without spin–orbit coupling or phonons, as the bare bands' conductivity masses, averaged over each edge's carriers at 300 K", "program": "The DFT code and BoltzTraP2 26.3.1"}, "notes": ["The distance to the next band is the least at one k-point, among the states within 0.1 eV of the edge.", "The masses are averaged over magnetic domains.", "The moments are held in their order, which a real crystal may have lost at 300 K. Another order, even of nearly the same energy, can halve or double a heavy mass.", "Values are capped at 50 mₑ. A heavier mass is only rough, and the interpolation's noise can make it far too light.", "These masses can depend strongly on the U, and with the same U two codes differed by a quarter in one of our tests. Real carriers in such a crystal may hop as small polarons, which are left out.", "The remaining notes are on the crystal's structure and ground state.", "In our tests on five chlorides and bromides, the gap in r²SCAN with a U was up to 1.5 eV too narrow.", "r²SCAN+U can choose the wrong magnetic order, or give one to a crystal that really has none."], "caution": "Some of these results are doubtful; see the notes after them.", "structure": {"cell": {"a": 11.142}, "sites": [["Na", "24d", 0, 0.25, 0.25], ["Fe", "4a", 0, 0, 0], ["Cl", "8c", 0.25, 0.25, 0.25], ["Cl", "24e", 0.2266, 0, 0]], "relaxed_in": "r²SCAN+U (U = 2.5 eV on Fe)", "starting_structure": "a calculated one from the Materials Project"}, "values": {"electron_mass_mₑ": "over 50", "electron_density_of_states_mass_mₑ": 18, "effective_density_of_conduction_states_at_300_K_per_cm3": 1.9e+21, "distance_to_the_next_conduction_band_of_its_spin_eV": 0.2, "hole_mass_mₑ": "over 50", "hole_density_of_states_mass_mₑ": 17, "effective_density_of_valence_states_at_300_K_per_cm3": 1.7e+21, "distance_to_the_next_valence_band_of_its_spin_eV": 0.67}, "ground_state": {"method": "r²SCAN+U", "program": "dft", "energy_above_hull_meV_per_atom": 0, "magnetic_order": "antiferromagnetic", "kind_of_order_is_decided_in_this_method": false}, "notes_on_the_results": {"notes": ["Electrons: 300 mₑ in all directions. Their density-of-states mass, with all bands and valleys, is 17.6 mₑ. At the edge's own wavevector, the next band of its spin lies 0.26 eV higher. Among the states within 0.1 eV of the edge, that vertical distance falls to about 0.20 eV.", "Holes: 180 mₑ in all directions. Their density-of-states mass, with all bands and valleys, is 16.6 mₑ. At the edge's own wavevector, the next band of its spin lies 0.83 eV lower. Among the states within 0.1 eV of the edge, that vertical distance falls to about 0.67 eV.", "The magnetic cell is twice as large as the crystal's primitive cell. That folds the bands, so the next band can be the same one, brought from another wavevector.", "The remaining notes are on the crystal's structure and ground state.", "The magnetic order is undecided, since the lowest states are too close to rank with confidence. The spins lie 7.9 Å or more apart and hardly couple, so they would be paramagnetic at all but the lowest temperatures.", "The gap depends on the order: in r²SCAN+U and on the same k-points, another state, with a net moment of 4.0 μB per formula unit, has a gap that is 0.07 eV narrower."], "on_the_method": {"known_error": "We have no test on magnets or on bands as narrow as its electrons' and holes', whose masses depend strongly on the functional and the U, and whose real carriers often hop as small polarons."}}, "run_times": {"this_property": ["r²SCAN+U single point with band energies, 4 runs (30 atoms, 64 k-points, spin-polarised): from 69 s (bands at 23 k-points) to 6.6 min (bands at 320 k-points) on 16 vCPUs (Intel Xeon), summing to 15 min.", "BoltzTraP2, band interpolation and Boltzmann transport (30 atoms, 6 bands, 23 irreducible k-points): 2 s on 4 vCPUs (AMD EPYC).", "Together these used 4.0 vCPU-hours."]}}